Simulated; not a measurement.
{"formula": "MoSe2", "space_group": "P6_3/mmc", "property": "the gap in a hybrid made for molecules, with unscreened exchange at long range", "method": {"name": "a long-range corrected hybrid, starting from the crystal as relaxed in r²SCAN+rVV10", "program": "dft", "settings": {"hybrid": "LC-wPBE"}, "run_in": "LC-ωPBE", "as_run": ["The DFT code calculated the crystal as relaxed in r²SCAN+rVV10, with no atom moved, in LC-ωPBE, which has no exact exchange at short range and 100% at long range, on PBE."], "in_general": "CAM-B3LYP (Yanai et al., 2004) and LC-ωPBE (Vydrov and Scuseria, 2006) lack a crystal's screening. Spin–orbit coupling and zero-point motion are left out. Allowing for those, in our tests CAM-B3LYP's gaps were 1 to 3 eV too wide in semiconductors and main-group oxides, and LC-ωPBE's 4 to 5, reaching 5 and 7 with partly filled d shells. CAM-B3LYP was within about 1 eV in alkali halides and alkaline-earth fluorides. The DFT code gives the levels and the moments. Our own scripts find the band edges, taking levels between the k-mesh's points from a like hybrid of shorter range."}, "notes": ["The DFT code calculated the crystal as relaxed in r²SCAN+rVV10, with no atom moved, in LC-ωPBE, which has no exact exchange at short range and 100% at long range, on PBE."], "values": {"band_gap_by_LC-ωPBE_in_eV": 5.38}, "structure": {"cell": {"a": 3.305, "c": 13.092}, "sites": [["Mo", "2c", "1/3", "2/3", 0.25], ["Se", "4f", "1/3", "2/3", 0.6234]], "relaxed_in": "r²SCAN+rVV10", "starting_structure": "a calculated one from the Materials Project"}, "notes_on_the_results": {"notes": ["Band gap (LC-ωPBE): 5.38 eV, indirect, from Γ to K. The least direct gap is 5.55 eV, at K. r²SCAN+rVV10's own gap is 0.98 eV, from Γ to a point near k = (0.18, 0.18, 0), and its least direct gap is 1.49 eV. Here k is in the reciprocal axes of the conventional cell."]}, "run_times": {"this_calculation": ["LC-ωPBE single point (6 atoms, 128 k-points): 52 s on 16 vCPUs (Intel Xeon).", "The DFT code, double-range-separated hybrid single point with band energies (6 atoms, 128 k-points, bands at 3 k-points): 25 s on 16 vCPUs (AMD EPYC).", "Together these used 21 vCPU-minutes."]}}